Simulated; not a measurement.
{"formula": "CaYRh2Ga", "space_group": "Imm2", "property": "surface energy and work function", "of": {"face": "(0 1 1)", "terminations": ["Rh, with Ca at 0.18 Å beneath it as cut", "Ga, with Rh at 1.21 Å beneath it as cut"]}, "method": {"name": "r²SCAN on a slab", "program": "dft", "known_error": "In our r²SCAN tests, work functions were 0.2 eV too low on average and up to 0.7 (37 faces of 16 crystals), and five elements' mean surface energies within 21% of measurement; compounds' are untested."}, "notes": ["The surface stress is rough: in our test on one face of a metal, it went from 0.8 to 1.9 N/m with the mesh and the thickness.", "The cut breaks 14.4 Ca–Ga (3.26 to 3.38 Å), 9.6 Ca–Y (3.65 Å), 9.6 Rh–Ga (2.51 Å), 4.8 Ca–Rh (2.93 Å), 4.8 Rh–Rh (2.99 Å), 4.8 Y–Ga (3.37 Å) and 4.8 Y–Rh (3.03 Å) bonds per nm², for the two new faces together.", "The slab's two sides differ, so its energy and stress are their means, and any pair of numbers is in the order of the terminations.", "The slab is bare and stoichiometric. A learned potential (PET-OMat) chose its cut and starting positions, from which r²SCAN relaxed it, with its middle held. A reconstruction may have been missed, and no other thickness was tried."], "structure": {"cell": {"a": 4.026, "b": 5.831, "c": 8.553}, "sites": [["Ca", "2a", 0, 0, 0], ["Y", "2a", 0, 0, 0.3978], ["Rh", "4d", 0, 0.2568, 0.7052], ["Ga", "2b", 0, 0.5, 0.2007]], "relaxed_in": "r²SCAN", "starting_structure": "a calculated one from the Open Quantum Materials Database", "slab": {"atoms": 15, "thickness_A": 14.5, "surface_cell": {"a": 4.03, "b": 5.55, "gamma": 68.7}}}, "values": {"mean_surface_energy_J_per_m2": 1.29, "work_function_eV": [2.9, 4.12], "mean_tensile_surface_stress_averaged_over_directions_N_per_m": 0.8, "outer_atoms_move_out_from_slab_middle_A": [{"Rh": -0.34}, {"Ga": -0.17}]}, "ground_state": {"method": "r²SCAN", "program": "dft", "energy_above_hull_meV_per_atom": 16, "magnetic_order": "none"}, "notes_on_the_results": {"notes": ["Another cut of this face gives 1.28 J/m², as the mean of its two sides."]}, "run_times": {"this_property": ["The learned potential PET-OMat, first guess at the structure, which DFT may not use (5 atoms): 8 s on 4 vCPUs (AMD EPYC).", "The learned potential PET-OMat, screening and relaxations of candidate slabs, 3 runs (at most 112 atoms): from 34 s (1 face) to 1.8 min (12 faces) on 16 vCPUs, summing to 2.9 min.", "r²SCAN relaxation in a fixed cell, 5 runs (cell with vacuum): from 23 s (15 atoms, 81 k-points, 4 steps) to 75 s (40 atoms, 28 k-points, 5 steps) on 16 vCPUs (AMD EPYC), summing to 3.2 min.", "r²SCAN single point, 7 runs: from 13 s (5 atoms, 14×14×14 k-mesh) to 85 s (40 atoms, 60 k-points, cell with vacuum) on 16 vCPUs, summing to 4.3 min.", "r²SCAN single point, 2 runs (5 atoms): 44 s (1,800 k-points) and 90 s (2,240 k-points) on 4 vCPUs (AMD EPYC).", "Together these used 2.9 vCPU-hours.", "These runs were for 5 cuts of its faces together."]}}